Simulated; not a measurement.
{"formula": "ScCoAl", "space_group": "Pnma", "property": "magnetic ground state among collinear orders", "method": {"name": "r²SCAN", "program": "dft", "known_error": "On metals of V to Ni other than oxides and halides in our tests, it told rightly whether a magnet has a net moment or is an antiferromagnet in 82 of 96, made strong magnets' net moments 14% too large on average, and gave moments to 13 of 22 that have no magnetic order. Its competing phases and elements may have used any of our builds. Put on one zero, their energies agreed within 0.13 meV per atom in nine of ten, but about one magnetic run in fifty ended in another state."}, "notes": ["The moments are spins alone, and a site's is that within a sphere whose radius is about 0.4 of its atom's shortest bond.", "r²SCAN puts the magnetic metals Cr, Fe and Co too low in energy beside many of their compounds, so one that has been made can seem unstable, most of all where that element is among its competing phases.", "Plain r²SCAN's moments in the antiferromagnetic metals that we tested were about right where the measured ones are large, but 1 to 2 μB too high where those are about 2 μB or less. Plain r²SCAN also gives moments, small or large, to many metals that have no magnetic order."], "caution": "Some of these results are doubtful; see the notes after them.", "values": {"magnetic_order": "antiferromagnetic", "kind_of_order_is_decided_in_this_method": true, "net_moment_μB_per_formula_unit": 0.0, "site_moments_μB": {"Co": [1.07, -1.07]}, "list_of_orders": [{"order": "the ground state's order (spins opposed in none of the Co–Co pairs at 3.07 Å, all at 4.12 Å and all at 4.26 Å)", "energy_meV_per_magnetic_atom": -52}, {"order": "spins opposed in half of the Co–Co pairs at 3.07 Å, half at 4.12 Å and all at 4.26 Å", "energy_meV_per_magnetic_atom": -37}, {"order": "spins opposed in half of the Co–Co pairs at 3.07 Å, half at 4.12 Å and none at 4.26 Å", "energy_meV_per_magnetic_atom": -22}, {"order": "spins opposed in all of the Co–Co pairs at 3.07 Å, all at 4.12 Å and none at 4.26 Å (0.7 μB on Co)", "energy_meV_per_magnetic_atom": -6.7}, {"order": "parallel spins (0.4 μB on Co)", "energy_meV_per_magnetic_atom": 0}]}, "structure": {"cell": {"a": 6.912, "b": 4.337, "c": 6.41}, "sites": [["Sc", "4c", 0.0268, 0.25, 0.1901], ["Co", "4c", 0.3518, 0.25, 0.944], ["Al", "4c", 0.1927, 0.25, 0.6161]], "relaxed_in": "r²SCAN", "starting_structure": "a calculated one from the Open Quantum Materials Database"}, "ground_state": {"method": "r²SCAN", "program": "dft", "energy_above_hull_meV_per_atom": 55}, "notes_on_the_results": {"notes": ["By their coarse meshes of k-points, the list's energies can be several meV off.", "Another structure of this formula, one from the Materials Project in space group Amm2, lies 18 meV per atom below the crystal.", "Spins are parallel out to 3.07 Å, and opposed in all of the Co–Co pairs at 4.12 Å and in all at 4.26 Å. The spins form (100) layers 1.4 to 2.0 Å apart, two up and two down.", "This is the lowest state found from 21 collinear starts. The list's distances and energies, per Co, are from rougher runs with fewer k-points, on one structure close to the final one. With the two compared states relaxed and with the full k-points, this state lies 40 meV per Co below the state without moments. The list leaves out further states, from +2.8 up."]}}